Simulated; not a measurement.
{"formula": "Ca2SiS4", "space_group": "Pnma", "property": "point defect", "of": {"defect": "Li on Ca's site", "site": ["Ca", "4a", 0, 0, 0]}, "method": {"name": "r²SCAN supercell at one k-point, searched from several starting structures in PBEsol, corrected for its size, and set against HSE06's band edges", "program": "VASP 6.6.1, with our DFT code for the band edges and the permittivity, and pydefect 0.10.1 for the correction", "known_error": "Twenty-four acceptors' levels were 0.26 eV from measured ones on average, and mostly too deep, and localised holes were up to 0.8 eV too deep; formation energies were 0.5 eV off for Schottky and Frenkel pairs, nearly all in halides, and a like calculation of neutral oxygen vacancies was 0.8 eV off."}, "notes": ["This Li has no valence electron left to give once the defect's charge is −1, so at +1 the further holes are on the host's atoms. Only the nearest neighbours are listed, so longer bonds may be left out. HSE06 often makes so wide a gap too narrow, by a few tenths of an eV or, in the widest, by over 2 eV, so levels may lie further from one edge or both than is given, and one just inside the true gap may be missed. The edges' error also passes into the formation energies of charged states, and of those with a shallow or localised carrier.", "The remaining notes are on the crystal's structure and ground state.", "The gap in r²SCAN is typically 20 to 30% too narrow, by our tests."], "caution": "Some of these results are doubtful; see the notes after them.", "structure": {"cell": {"a": 13.585, "b": 8.19, "c": 6.218}, "sites": [["Ca", "4a", 0, 0, 0], ["Ca", "4c", 0.227, 0.25, 0.4828], ["Si", "4c", 0.4067, 0.25, 0.9055], ["S", "4c", 0.0532, 0.25, 0.7223], ["S", "4c", 0.4074, 0.25, 0.2455], ["S", "8d", 0.167, 0.5438, 0.2688]], "relaxed_in": "r²SCAN", "starting_structure": "a calculated one from the Materials Project"}, "values": {"host_band_gap_eV": 4.25, "stable_charges": [1, 0, -1], "transition_levels": [{"charges": "+1/0", "above_valence_band_eV": null, "below_conduction_band_eV": null}, {"charges": "0/-1", "above_valence_band_eV": 1.1, "below_conduction_band_eV": 3.15, "kind": "hole localised at the defect"}], "formation_energy_with_fermi_level_at_valence_band_top_eV": {"+1": 0.86, "0": 0.98, "-1": 2.08}, "formation_energy_with_fermi_level_in_mid_gap_eV": -0.04, "growth_for_these_energies": {"favours_the_defect": "most", "chemical_potentials_from_elements_at_0_K_eV": {"Li": -2.43, "Ca": -5.01}, "in_equilibrium_with": ["elemental S", "solid Li₂SiS₃ from the Materials Project"]}, "unpaired_electrons": {"+1": 0, "0": 1, "-1": 0}, "capture_of_a_carrier": {"charge_before": 0, "captures": "electron", "zero_phonon_line_eV": 3.15, "relaxation_energy_eV": 0.81, "mean_phonon_energy_meV": 37, "huang_rhys_factor": 22.0, "classical_barrier_to_nonradiative_capture_eV": 1.7, "emission_peak_if_radiative_eV": 2.34, "emission_width_at_300_K_eV": 0.52}}, "ground_state": {"method": "r²SCAN", "program": "our DFT code", "energy_above_hull_meV_per_atom": 0, "magnetic_order": "none"}, "notes_on_the_results": {"notes": ["Charges from +3 to −1 were calculated, in a supercell of 56 atoms whose images lie 10.3 Å apart. There, at one mean-value k-point, away from Γ, VASP relaxed 16 defect structures with PBEsol, and then, with r²SCAN, the best at each charge that the defect held. A relaxation stops, often at its first step in the second functional, once it is predicted to gain under 4 meV more in the first or 8 meV in the second, and that gain is counted. One that runs out of steps may have up to 50 meV left. The size correction (after Kumagai and Oba) uses a static permittivity of 7.5 to 8.0 by axis. Of two sites it is on the one that is lowest at a charge of −1, by 0.03 eV in PBEsol. Its other charges were started only there, and on another site its levels may differ.", "Aligned by the mean electrostatic potential, HSE06's valence-band top lies 0.44 eV below r²SCAN's, and its conduction-band bottom 0.26 eV above r²SCAN's, whose gap is 3.55 eV with the supercell's settings. Unless it is said below, a deep level stays put while those edges move, so its depth changes by that edge's shift.", "The level (+1/0) isn't settled, since if the localised hole comes out too deep, it comes out too near the valence band. The crossing (+1/−1) doesn't depend on that, and lies 0.61 eV above the valence-band top. At the level (0/−1) the hole is localised on a pair of S that were 3.40 Å apart. Its energy is taken from the orbital that it empties, in the distorted cell with that orbital filled, since r²SCAN would spread it out, and moves with the valence-band top from r²SCAN to HSE06.", "At a charge of −1, it has 6 S at 2.62 to 2.87 Å, where Ca had 6 S at 2.77 to 2.88 Å. At a charge of +1, it has 3 S at 2.37 to 2.44 Å, where Ca had 6 S at 2.77 to 2.88 Å (of which 3 S are now 3.00 to 3.47 Å away), and lies 1.0 Å off the site, and 2 S atoms have moved 0.7 Å towards the defect's site, and two S have formed a bond of 2.14 Å. At a charge of 0 the defect has the localised hole. It is shared by two S, which close from 3.40 to 3.04 Å and hold 48% and 40% of its orbital.", "At a charge of 0 the defect can capture an electron from the conduction-band bottom, which frees 3.15 eV. The atoms then move, by 2.7 amu^½ Å in mass-weighted distance, and give 0.81 eV to phonons, so the emission peaks at 2.34 eV. Of that relaxation, 0.19 eV is the correction for the cell's size, mostly for the ions' polarisation beyond it. The motion and its forces are only those within the cell. By the forces that set off that motion, the phonons' mean energy is 37 meV, and so the Huang–Rhys factor is 22. That makes the band 0.41 eV wide at half its height in the cold, and 0.52 eV at 300 K. The two states' parabolas cross 1.7 eV up, which is the classical barrier to capture without light. Any error in HSE06's gap passes into these energies. Stiff modes rule the phonons' mean energy, so the Huang–Rhys factor is a lower bound. In our tests in GaN, this method's emission peaks were 0.15 to 0.9 eV too low.", "These further numbers aren't settled. A state at a charge of +2 isn't counted, since this method can't put a further, loosely held hole on the same footing as the trapped first one. If it is counted, then by r²SCAN's own states, at +2, +1, 0 and −1, without the trapped one, (+2/+1) lies 0.02 eV above the valence-band top.", "By this method a hole also traps itself in the perfect crystal, by 0.21 eV, so no more than the rest of its depth binds it to the defect.", "These numbers aren't settled, and are only for information. Counted from the valence-band top, the runs put the level (+1/0) at 0.12 eV.", "With the Fermi level less than 2.17 eV below the conduction-band bottom its energy is below zero, so it would form until it had pushed the Fermi level back.", "The remaining notes are on the crystal's structure and ground state.", "Learned potentials relaxed some other structures of this formula and put them higher, and DFT didn't calculate them, so one may still be lower."]}, "run_times": {"this_property": ["Our DFT code, r²SCAN single point (28 atoms, 18 k-points): 15 s on 4 vCPUs (Intel Xeon 6975P-C).", "Our DFT code, HSE06 single point with band energies (28 atoms, 8 k-points, bands at 1 k-point): 2.2 min on 16 vCPUs (AMD EPYC).", "Our DFT code, r²SCAN single point with band energies (28 atoms, 32 k-points, bands at 4 k-points): 11 s on 16 vCPUs (AMD EPYC).", "Our DFT code, r²SCAN DFPT Γ-point phonons, permittivity and Born charges with their ground state (28 atoms, 18 k-points, further k-points of its own for the field's response): 91 s on 16 vCPUs (AMD EPYC).", "pydefect, finite-size charge corrections, 22 runs: 2 to 3 s each on 4 vCPUs (AMD EPYC), summing to 48 s.", "Its runs, timed or not, include those on the perfect crystal, and any on an element, but not those behind its hull of competing phases."]}}